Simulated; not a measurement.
{"formula": "Cs2Hg2SnI4", "space_group": "I4/mmm", "property": "Mössbauer parameters", "of": {"nucleus": "119Sn"}, "method": {"name": "r²SCAN+rVV10", "program": "dft", "known_error": "In our tests its isomer shifts missed 27 measured ones by 0.12 mm/s on average, and its splittings were typically a quarter off, and too large for tin(II)."}, "notes": ["The parameters are for atoms at rest. Velocities are for the γ ray of 23.87 keV. The splitting has the sign of eQVzz, for the excited level's tabulated quadrupole moment Q of −132 mb (Stone, IAEA, INDC(NDS)-0833, 2021).", "The isomer shift is against CaSnO₃ or SnO₂, from the density at the nucleus by a straight line that is fitted to the measured shifts of 27 sites. How well it ranks similar crystals hasn't been tested.", "Spin–orbit coupling is left out, which can move the gradients at and beside Hg, Sn and I. In our tests it moved some heavy elements' by next to nothing, and Bi's in Bi₂Se₃ by over half."], "caution": "The crystal's structure or ground state is in some doubt; see the notes after the results.", "values": {"sites": {"Sn": {"isomer_shift_mm_per_s": 3.57, "quadrupole_splitting_mm_per_s": 0.74, "Vzz_1e21_V_per_m2": -8.93, "asymmetry": 0, "Vzz_axis": "along c (towards a neighbouring Hg)"}}}, "structure": {"cell": {"a": 9.04, "c": 8.928}, "sites": [["Cs", "4d", 0, 0.5, 0.25], ["Hg", "4e", 0, 0, 0.332], ["Sn", "2a", 0, 0, 0], ["I", "8h", 0.2443, 0.2443, 0]], "relaxed_in": "r²SCAN+rVV10", "starting_structure": "a calculated one from the Alexandria database"}, "ground_state": {"method": "r²SCAN+rVV10", "program": "dft", "energy_above_hull_meV_per_atom": 31, "magnetic_order": "none"}, "notes_on_the_results": {"notes": ["By Löwdin's projections, Sn's valence shell holds 1.93 s and 2.04 p electrons, of which the p orbital along the axis of Vzz holds 0.85 electrons, and the two across it 0.59 each on average. These counts move charge from anions to cations, so they compare only between sites with like neighbours, and to about 0.03 electron. In our tests such counts followed large changes of a gradient, but not always those of about 10%. In a few test crystals an s electron was worth about +3.6 mm/s of shift, and a p electron −0.4.", "The remaining notes are on the crystal's structure and ground state.", "The ground state's bands, in r²SCAN+rVV10, touch or overlap only slightly, and that functional can close a real gap."]}, "run_times": {"this_property": ["r²SCAN+rVV10 single point with electric field gradients, 2 runs (9 atoms): 19 s (8×8×8 k-mesh) and 30 s (1,215 k-points) on 16 vCPUs (Intel Xeon).", "r²SCAN+rVV10 single point (9 atoms, 256 k-points): 44 s on 4 vCPUs (Intel Xeon).", "Together these used 16 vCPU-minutes."]}}